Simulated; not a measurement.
{"formula": "ZnSbAsO6", "space_group": "P-31c", "property": "refractive index and optical absorption", "method": {"name": "r²SCAN by independent particles, moved to HSE06's gap, without excitons, local fields, phonons or spin–orbit coupling", "program": "dft", "known_error": "In our tests on 54 crystals with direct gaps over 1.2 eV, it missed the refractive index measured below the gap by 3% on average, while Abbe numbers were about a quarter too high, and absorption near the edge was often only half the measured."}, "notes": ["If p, d or f levels of Sb form a band edge, spin–orbit coupling mixes them, which can shrink the spread between polarisations.", "The onsets share the error of HSE06's gap. In our tests on 31 oxides and halides of Zn, Cd, Ga, In, Ge, Sn or Sb, HSE06's gap was nearly always narrower than the measured one, by 0.55 eV on average.", "The remaining notes are on the crystal's structure and ground state.", "The gap in r²SCAN is typically 20 to 30% too narrow, by our tests."], "structure": {"cell": {"a": 4.994, "c": 8.97}, "sites": [["Zn", "2b", 0, 0, 0], ["Sb", "2c", "1/3", "2/3", 0.25], ["As", "2d", "2/3", "1/3", 0.25], ["O", "12i", 0.0215, 0.3685, 0.6347]], "relaxed_in": "r²SCAN", "starting_structure": "a calculated one from the Alexandria database"}, "values": {"refractive_index_at_long_wavelengths": 1.93, "electronic_permittivity": 3.73, "refractive_index_at_589_nm": 1.96, "refractive_index_at_589_nm_by_polarisation": {"across c": 1.99, "along c": 1.91}, "birefringence_at_long_wavelengths": 0.077, "birefringence_at_589_nm": 0.077, "abbe_number": 41, "onset_of_direct_absorption_at_1_per_μm_eV": 4.04, "onset_above_band_gap_eV": 0.21, "onset_of_direct_absorption_at_10_per_μm_eV": 5.62, "direct_absorption_at_589_nm_per_μm": 0, "efficiency_of_an_ideal_solar_cell_0.5_μm_thick_by_direct_absorption_percent": 0.0}, "ground_state": {"method": "r²SCAN", "program": "dft", "energy_above_hull_meV_per_atom": 53, "magnetic_order": "none"}, "notes_on_the_results": {"notes": ["Every transition is moved up by 1.18 eV, which makes the least direct gap 3.96 eV, as in HSE06. The band gap in HSE06 is 3.83 eV, and without phonons nothing is absorbed between the two.", "The transition across r²SCAN's least direct gap, at Γ, is allowed: its Kane energy 2|p|²/m is 1.75 eV, as a mean over polarisations (0.04 across c and 5.2 along c). That is summed over the 3 transitions within about 0.03 eV of the lowest.", "Some polarisation reaches 1 per μm at 3.98 eV, and at 4.47 eV all of them do, a spread of 0.49 eV. By axis, it is first reached at 4.47 eV across c and 3.98 eV along c.", "Up to 11 eV, the mean ε₂, smoothed, has a peak of 2.4 at 7.1 eV."]}, "run_times": {"this_property": ["HSE06 single point with band energies (18 atoms, 75 k-points, bands at 5 k-points): 36 s on 16 vCPUs (AMD EPYC).", "r²SCAN single point with independent-particle optics, 2 runs (18 atoms, 144 k-points): 16 s (1 k-point for the optics, 27 empty bands) and 9.1 min (47 empty bands) on 4 vCPUs (AMD EPYC).", "Together these used 47 vCPU-minutes."]}}